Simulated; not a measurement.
{"formula": "CsH2PO4", "space_group": "P2_1", "property": "Pockels effect", "method": {"name": "r²SCAN perturbation theory for χ⁽²⁾, the Raman tensors, the Born charges and the vibrations at Γ, in a clamped cell at 0 K and at low optical frequency", "program": "The DFT code, with our own scripts for combining those by Veithen, Gonze and Ghosez's formula", "known_error": "The error of these figures isn't known, since our tests against measurement counted no such run."}, "notes": ["The groups that contain hydrogen are held in one orientation here. In a real crystal such groups often turn or are disordered, which can average their share of the effect away.", "The remaining notes are on the crystal's structure and ground state.", "The gap in r²SCAN is typically 20 to 30% too narrow, by our tests."], "caution": "Some of these results are doubtful; see the notes after them.", "structure": {"cell": {"a": 4.917, "b": 6.312, "c": 7.988, "beta": 108.83}, "sites": [["Cs", "2a", 0.0235, 0, 0.2648], ["H", "2a", 0.1771, 0.4931, 0.3542], ["H", "2a", 0.5146, 0.2337, -0.0284], ["P", "2a", 0.4719, 0.9871, 0.7622], ["O", "2a", 0.1515, 0.9944, 0.6761], ["O", "2a", 0.3923, 0.4956, 0.392], ["O", "2a", 0.4135, 0.2964, 0.1211], ["O", "2a", 0.413, 0.6988, 0.1323]], "relaxed_in": "r²SCAN", "starting_structure": "a measured one, of the deuterated compound, from the Crystallography Open Database"}, "values": {"largest_r_pm_per_V": null, "largest_n3r_pm_per_V": null, "largest_n3r_over_the_permittivity_along_the_field_pm_per_V": null}, "ground_state": {"method": "r²SCAN", "program": "dft", "energy_above_hull_meV_per_atom": 0, "magnetic_order": "none"}, "notes_on_the_results": {"notes": ["This run failed a check, so its figures are only in these notes, as calculated, and aren't given as values. Most of the result comes from the ions, and a proton lies in a short hydrogen bond. Harmonic vibrations describe such a bond poorly, since they leave out the proton's zero-point motion and tunnelling.", "The electrons' response keeps r²SCAN's own gap, which is about 6.0 eV on its k-mesh, though a mesh can miss the band edges. The cell is clamped, as above its acoustic resonances, so the part that a piezoelectric strain adds is left out.", "r in pm/V, with its electrons' and its ions' parts in brackets, and x along a, y along b and z normal to both: r₆₃ = +0.51 (+0.08, +0.43), r₅₂ = +0.47 (+0.08, +0.39), r₂₂ = −0.47 (−0.14, −0.33), r₄₃ = −0.46 (−0.04, −0.41), r₄₁ = +0.42 (+0.08, +0.34), r₃₂ = −0.42 (−0.04, −0.37), and the other independent entries are smaller.", "The largest coefficient for any polarisation of the light and direction of the field is 1.10 pm/V, for light polarised at θ = 56° from z and φ = 127° from x, and a field at θ = 52° from z and φ = 132° from x. The clamped permittivity along that field is 5.93.", "Of that coefficient, taken as positive, the electrons give +0.22 pm/V and the ions +0.88. The ions' largest parts come from the vibrations at 2622 cm⁻¹ (+0.22 pm/V, with its kinetic energy 92% on H) and 428 cm⁻¹ (+0.21 pm/V, with 96% on O).", "The electrons' refractive index n at low frequency is 1.510 for light polarised along b; 1.517 at θ = 1° from z and φ = 180° from x; 1.535 at θ = 89° from z and φ = 0° from x (x lies along a, and z is normal to a and b). A field E changes the refractive index n by −n³rE/2.", "The product n³r reaches 3.84 pm/V, for about the same light and field as r.", "The ratio of n³r to the clamped permittivity along the field reaches 0.65 pm/V, for about the same light and field as r.", "A proton lies in a short hydrogen bond, which harmonic vibrations describe poorly, so the ions' part is rough."]}, "run_times": {"this_property": ["r²SCAN DFPT Raman tensors and χ⁽²⁾ with their ground state (16 atoms, 24 k-points, 60-point k-mesh for the density and further k-points of its own for the field's response): 29 s on 16 vCPUs (AMD EPYC).", "r²SCAN DFPT Γ-point phonons, permittivity and Born charges with their ground state (16 atoms, 40 k-points, further k-points of its own for the field's response): 33 s on 16 vCPUs (AMD EPYC).", "Together these used 17 vCPU-minutes."]}}